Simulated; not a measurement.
{"formula": "SrPtZn", "space_group": "Pnma", "property": "Bader charges", "method": {"name": "r²SCAN, with Bader's analysis of the density", "program": "our DFT code", "known_error": "In our tests on over 100 crystals, our DFT code's and VASP's mean charges of an element differed by 0.01 e in the median, and by about 0.3 e at most, in perchlorates, where our DFT code's match a calculation with all the electrons."}, "notes": ["A Bader charge is not an oxidation state: in a salt it's usually smaller, and in an alloy it also counts how the atoms share the space.", "Our own script averages the atoms' charges, and gives any maximum of the density on a bond between two like atoms of a non-metal or metalloid to those atoms.", "Electrons between the atoms, as in an electride, count as an atom's unless the density has a maximum there.", "The values leave out spin–orbit coupling."], "values": {"mean_charges_e": {"Sr": 1.35, "Pt": -1.48, "Zn": 0.12}, "mean_basin_volumes_Å3": {"Sr": 18.2, "Pt": 30.1, "Zn": 17.0}}, "structure": {"cell": {"a": 7.448, "b": 4.502, "c": 7.785}, "sites": [["Sr", "4c", 0.0085, 0.25, 0.1935], ["Pt", "4c", 0.2978, 0.25, 0.903], ["Zn", "4c", 0.1652, 0.25, 0.5794]], "relaxed_in": "r²SCAN", "starting_structure": "a calculated one from the Materials Cloud three-dimensional crystals database, as copied in the data set Massive Atomic Diversity"}, "ground_state": {"method": "r²SCAN", "program": "our DFT code", "energy_above_hull_meV_per_atom": 6, "magnetic_order": "none"}, "notes_on_the_results": {"notes": ["The remaining notes are on the crystal's structure and ground state.", "The crystal lies 6 meV per atom above another structure of this formula, one from Alexandria in space group P6_3/mmc."]}, "run_times": {"this_property": ["Our DFT code, r²SCAN single point with Bader charges (12 atoms, 350 k-points): 14 s on 16 vCPUs (AMD EPYC)."]}}